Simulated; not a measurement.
{"formula": "Ag8SiS6", "space_group": "Pna2_1", "property": "relaxed structure and ground state", "method": {"name": "LDA", "program": "dft", "in_general": "The crystal is relaxed with density functional theory in a plane-wave PAW code, using LDA, the local density approximation, with spin. DFT starts from a learned potential's guess (PET-MAD or PET-OMat) where that lies near the starting structure, and from the starting structure too where the guess goes far. A few collinear magnetic orders are tried wherever a moment survives, and the relaxation keeps the starting symmetry unless such an order lowers it. All this is at 0 K, for perfectly ordered crystals, without zero-point energy, spin–orbit coupling, a Hubbard U or long-range dispersion forces.", "caveats": ["Its PAW files were made for PBE, and in tests two programs' LDA formation energies typically differed by 0.01 eV per atom, and by 0.02 in oxides."]}, "structure": {"cell": {"a": 14.62, "b": 7.229, "c": 10.299}, "sites": [["Ag", "4a", 0.0083, 0.0303, 0], ["Ag", "4a", 0.0655, 0.2424, 0.2172], ["Ag", "4a", 0.0647, 0.5872, 0.893], ["Ag", "4a", 0.09, 0.6146, 0.5803], ["Ag", "4a", 0.1332, 0.2931, 0.7458], ["Ag", "4a", 0.2205, 1.0077, 0.9572], ["Ag", "4a", 0.2305, 0.8833, 0.5646], ["Ag", "4a", 0.2399, 0.6471, 0.7822], ["Si", "4a", 0.1234, 0.7375, 0.2292], ["S", "4a", 0.0055, 0.7296, 0.1084], ["S", "4a", 0.1126, 0.8504, 0.7492], ["S", "4a", 0.121, 0.5054, 0.3569], ["S", "4a", 0.1188, 0.2812, -0.0166], ["S", "4a", 0.1287, 0.975, 0.3527], ["S", "4a", 0.2383, 0.7331, 0.104]], "relaxed_in": "LDA", "starting_structure": "a measured one from the Crystallography Open Database", "before_relaxation": {"space_group": "Pna2_1", "cell": {"a": 15.024, "b": 7.428, "c": 10.533}, "sites": [["Ag", "4a", 0.0158, 0.0078, 0], ["Ag", "4a", 0.0637, 0.2269, 0.2363], ["Ag", "4a", 0.0714, 0.5629, 0.9174], ["Ag", "4a", 0.0784, 0.5937, 0.5898], ["Ag", "4a", 0.1269, 0.2193, 0.7771], ["Ag", "4a", 0.2237, 0.9933, 0.9751], ["Ag", "4a", 0.2279, 0.8862, 0.5801], ["Ag", "4a", 0.2399, 0.6138, 0.7905], ["Si", "4a", 0.1235, 0.7294, 0.2498], ["S", "4a", 0.01, 0.7291, 0.1302], ["S", "4a", 0.114, 0.811, 0.7609], ["S", "4a", 0.1222, 0.4943, 0.3654], ["S", "4a", 0.1227, 0.2663, 0.0009], ["S", "4a", 0.1277, 0.9569, 0.3667], ["S", "4a", 0.2358, 0.7335, 0.1281]]}}, "values": {"volume_Å3_per_atom": 18.14, "density_g_per_cm3": 6.61, "formation_energy_eV_per_atom": -0.203, "band_gap_eV": 0.66, "least_direct_gap_eV": 0.66, "magnetic_order": "none"}, "measured": ["Measured at an unlisted temperature: a = 15.024 Å, b = 7.428 Å and c = 10.533 Å (Zeitschrift für Naturforschung B 32, 373, 1977; COD 7209375). The relaxed volume is 7.4% smaller. In the measured cell, the relaxed fractional coordinates put the farthest atom 0.58 Å from its measured place. One Ag atom's 2 nearest Ag in the measured crystal lie at a mean of 3.07 Å, and in the relaxed one the same atoms lie at a mean of 2.83 Å. Either the calculation or the measurement may be at fault, since published coordinates are often much less sure than the cell."], "notes_on_the_results": {"notes": ["Relaxed Ag₈SiS₆: space group Pna2_1, 60 atoms in the primitive cell, 18.14 Å³ per atom, 6.61 g/cm³", "Neighbours: Ag1 has 5 S (3 at 2.44 to 2.51 and 2 at 3.23 to 3.27 Å) and 3 Ag (1 at 2.84, 1 at 3.06 and 1 at 3.14 Å). Ag2 has 4 S at 2.52 to 2.71 Å and 4 Ag at 2.84 to 3.00 Å. Ag3 and Ag7 have 4 S at 2.47 to 2.82 Å and 3 Ag at 2.80 to 3.02 Å [AgS₄, with angles of 83 to 145°]. Ag4 has 3 S (1 at 2.46, 1 at 2.47 and 1 at 2.87 Å, the nearest two 149° apart) and 6 Ag at 2.83 to 3.14 Å [1 more S at 3.30 Å]. Ag5 has 4 S (3 at 2.42 to 2.48 and 1 at 3.21 Å) and 3 Ag (1 at 2.80, 1 at 2.95 and 1 at 3.02 Å) [AgS₄, all to one side, with angles of 82 to 131°]. Ag6 has 4 S (3 at 2.49 to 2.54 and 1 at 2.89 Å) and 5 Ag at 3.02 to 3.26 Å. Ag8 has 4 S (2 at 2.40, 1 at 3.37 and 1 at 3.38 Å, the nearest two 169° apart) and 6 Ag at 2.82 to 3.18 Å [1 more S at 3.53 Å]. Si has 4 S (1 at 2.12, 2 at 2.13 and 1 at 2.14 Å) [SiS₄ tetrahedron, angles 105 to 113°]. S1, S3 and S5 have 1 Si at 2.13 to 2.14 Å and 4 Ag at 2.40 to 2.87 Å. S2 has 9 Ag at 2.40 to 3.27 Å. S4 has 6 Ag at 2.44 to 2.55 Å. S6 has 1 Si at 2.12 Å and 4 Ag (3 at 2.42 to 2.60 and 1 at 3.37 Å). The shortest Ag–Si distance is 3.58 Å.", "DFT ends in this structure both from the starting structure and from a learned potential's guess.", "Formation energy: −0.203 eV per atom, from fcc Ag (space group Fm-3m), Si (space group Fd-3m) and orthorhombic S₈ (space group Fddd).", "Magnetism: no moments survive from a start with parallel spins.", "Band gap (LDA): 0.66 eV, direct, at Γ."]}, "run_times": {"this_calculation": ["The learned potential PET-MAD, first guess at the structure, which DFT may not use (60 atoms): 17 s on 4 vCPUs (Intel Xeon).", "LDA single point, 5 runs (60 atoms): from 42 s (36 k-points) to 94 s (64 k-points) on 16 vCPUs, summing to 6.2 min.", "LDA relaxation, 2 runs (60 atoms): 46 s (12 k-points, 7 steps) and 2.4 min (16 k-points, 9 steps) on 16 vCPUs (AMD EPYC).", "LDA single point with band energies, 2 runs (60 atoms, 36 k-points): 64 s (bands at 14 k-points) and 2.2 min (bands at 58 k-points) on 16 vCPUs (AMD EPYC).", "Together these used 3.4 vCPU-hours."]}}